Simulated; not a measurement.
{"formula": "GeSe", "space_group": "Pmmn", "property": "electric field gradients and quadrupole couplings", "method": {"name": "r²SCAN", "program": "dft", "known_error": "In our tests on 74 crystals, 83 quadrupole couplings of various elements lay typically 10% from the measured ones, and within 25% four times in five, though small ones can be far off."}, "notes": ["The gradients are for atoms at rest. Vzz is the tensor's principal value of largest size. A coupling is the size of eQVzz/h, for the isotope's tabulated quadrupole moment Q (Stone, IAEA, INDC(NDS)-0833, 2021)."], "caution": "The crystal's structure or ground state is in some doubt; see the notes after the results.", "values": {"sites": {"Ge": {"Vzz_1e21_V_per_m2": 4.26, "asymmetry": 0.63, "Vzz_axis": "along b (towards a neighbouring Se)", "isotope": "73Ge", "quadrupole_coupling_size_MHz": 20.2, "highest_NQR_line_MHz": 3.26}, "Se": {"Vzz_1e21_V_per_m2": 3.77, "asymmetry": 0.62}}}, "structure": {"origin_choice": 2, "cell": {"a": 3.895, "b": 5.701, "c": 4.275}, "sites": [["Ge", "2a", 0.25, 0.25, 0.1815], ["Se", "2b", 0.25, 0.75, 0.2195]], "relaxed_in": "r²SCAN", "starting_structure": "a calculated one from the Alexandria database"}, "ground_state": {"method": "r²SCAN", "program": "dft", "energy_above_hull_meV_per_atom": 85, "magnetic_order": "none"}, "notes_on_the_results": {"notes": ["By Löwdin's projections, Ge's p orbital along the axis of Vzz holds 0.62 electrons, and the two across it 0.66 each on average. These counts move charge from anions to cations, so they compare only between sites with like neighbours, and to about 0.03 electron. In our tests an imbalance of under 0.2 electron followed the gradient poorly.", "The remaining notes are on the crystal's structure and ground state.", "Another structure of this formula, one from Alexandria in space group R-3m, lies 82 meV per atom below the crystal.", "Another structure of this formula, a measured one (COD 1528768) in space group Pnma, lies 49 meV per atom below the crystal.", "In r²SCAN, a gap as narrow as this crystal's is often half the real one, or less."]}, "run_times": {"this_property": ["r²SCAN single point with electric field gradients (4 atoms, 420 k-points): 6 s on 4 vCPUs (AMD EPYC).", "r²SCAN single point (4 atoms, 420 k-points): 9 s on 4 vCPUs (AMD EPYC).", "Together these used 60 vCPU-seconds."]}}